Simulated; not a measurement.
{"formula": "TiNb3Mn4", "space_group": "P4/mmm", "property": "Bader charges", "method": {"name": "r²SCAN, with Bader's analysis of the density", "program": "our DFT code", "known_error": "In our tests on over 100 crystals, our DFT code's and VASP's mean charges of an element differed by 0.01 e in the median, and by about 0.3 e at most, in perchlorates, where our DFT code's match a calculation with all the electrons."}, "notes": ["Sites are numbered by element in the order of the structure's list, and are given only where an element's atoms differ by 0.05 e or more.", "A Bader charge is not an oxidation state: in a salt it's usually smaller, and in an alloy it also counts how the atoms share the space.", "Our own script averages the atoms' charges, and gives any maximum of the density on a bond between two like atoms of a non-metal or metalloid to those atoms.", "Electrons between the atoms, as in an electride, count as an atom's unless the density has a maximum there."], "values": {"mean_charges_e": {"Ti": 1.22, "Nb": 0.69, "Mn": -0.83}, "charges_of_unlike_sites_e": {"Mn1": -0.94, "Mn2": -0.71}, "mean_basin_volumes_Å3": {"Ti": 10.0, "Nb": 14.2, "Mn": 14.7}}, "structure": {"cell": {"a": 3.033, "c": 12.101}, "sites": [["Ti", "1a", 0, 0, 0], ["Nb", "1b", 0, 0, 0.5], ["Nb", "2g", 0, 0, 0.2455], ["Mn", "2h", 0.5, 0.5, 0.1243], ["Mn", "2h", 0.5, 0.5, 0.3748]], "relaxed_in": "r²SCAN", "starting_structure": "a calculated one from the Alexandria database"}, "ground_state": {"method": "r²SCAN", "program": "our DFT code", "energy_above_hull_meV_per_atom": 57, "magnetic_order": "none"}, "run_times": {"this_property": ["Our DFT code, r²SCAN single point with Bader charges (8 atoms, 768 k-points): 33 s on 4 vCPUs (AMD EPYC)."]}}